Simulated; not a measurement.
{"formula": "Cu3Ag", "space_group": "C2/c", "property": "electric field gradients and quadrupole couplings", "method": {"name": "r²SCAN", "program": "dft", "known_error": "In our tests on 74 crystals, 83 quadrupole couplings of various elements lay typically 10% from the measured ones, and within 25% four times in five, though small ones can be far off."}, "caution": "Some of these results are doubtful; see the notes after them.", "values": {"sites": null}, "structure": {"cell": {"a": 5.268, "b": 10.553, "c": 4.584, "beta": 125.46}, "sites": [["Cu", "4e", 0, 0.0515, 0.25], ["Cu", "4e", 0, 0.5651, 0.25], ["Cu", "4e", 0, 0.816, 0.25], ["Ag", "4e", 0, 0.318, 0.25]], "relaxed_in": "r²SCAN", "starting_structure": "a calculated one from the Open Quantum Materials Database"}, "ground_state": {"method": "r²SCAN", "program": "dft", "energy_above_hull_meV_per_atom": 101, "magnetic_order": "none"}, "notes_on_the_results": {"notes": ["The gradients are for atoms at rest. Vzz is the tensor's principal value of largest size, in 10²¹ V/m², and η its asymmetry. C_Q is the size of eQVzz/h, for ⁶³Cu, which has spin 3/2 and Q = −220 mb (Stone, IAEA, INDC(NDS)-0833, 2021). A site's number counts its element's sites in the structure's order. None is given as a value, since a gradient at Cu didn't settle.", "The gradient at Cu1 didn't settle, since its Vzz of about −0.37 changes by 0.09 on a coarser mesh of k-points.", "The gradient at Cu2 didn't settle, since its Vzz of about +0.28 changes by 0.07 on a coarser mesh of k-points.", "At Cu3, Vzz = +0.63 at 90° to its shortest bond (to Cu) and η = 0.06, so ⁶³Cu has C_Q = 3.35 MHz and its NQR line at 1.68 MHz. A coarser mesh of k-points changes it by 12%.", "By Löwdin's projections, Cu3's d orbitals hold 9.82 electrons, and dxy + dx²−y² − (dxz + dyz)/2 − dz² is 0.00, with z along the axis of Vzz. These counts move charge from anions to cations, so they compare only between sites with like neighbours, and to about 0.03 electron. A positive imbalance makes Vzz more positive, but uneven p orbitals, which aren't counted, often outweigh it.", "Vzz at other sites: Ag −0.76.", "At another element's site that isn't called unsure, a coarser mesh of k-points may change the gradient by up to a quarter, or by 0.04 × 10²¹ V/m² where it is small.", "The remaining notes are on the crystal's structure and ground state.", "Another structure of this formula, one from OQMD in space group P4/nmm, lies 43 meV per atom below the crystal."]}, "run_times": {"this_property": ["r²SCAN single point with electric field gradients, 2 runs (8 atoms): 44 s (1,728 k-points) and 59 s (3,840 k-points) on 16 vCPUs.", "r²SCAN single point (8 atoms, 960 k-points): 30 s on 16 vCPUs (Intel Xeon).", "Together these used 35 vCPU-minutes."]}}